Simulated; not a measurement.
{"formula": "CaLa2Sc", "space_group": "P4/mmm", "property": "Bader charges", "method": {"name": "r²SCAN, with Bader's analysis of the density", "program": "our DFT code", "known_error": "In our tests on over 100 crystals, our DFT code's and VASP's mean charges of an element differed by 0.01 e in the median, and by about 0.3 e at most, in perchlorates, where our DFT code's match a calculation with all the electrons."}, "notes": ["A Bader charge is not an oxidation state: in a salt it's usually smaller, and in an alloy it also counts how the atoms share the space.", "Our own script averages the atoms' charges, and gives any maximum of the density on a bond between two like atoms of a non-metal or metalloid to those atoms.", "Electrons between the atoms, as in an electride, count as an atom's unless the density has a maximum there."], "caution": "Some of these results are doubtful; see the notes after them.", "values": {"mean_charges_e": {"Ca": null, "La": 0.07, "Sc": -0.79}, "mean_basin_volumes_Å3": {"Ca": 24.9, "La": 40.7, "Sc": 36.2}, "electrons_outside_the_atoms_per_formula_unit": null}, "structure": {"cell": {"a": 4.059, "c": 8.777}, "sites": [["Ca", "1a", 0, 0, 0], ["La", "2h", 0.5, 0.5, 0.2858], ["Sc", "1b", 0, 0, 0.5]], "relaxed_in": "r²SCAN", "starting_structure": "a calculated one from the Alexandria database"}, "ground_state": {"method": "r²SCAN", "program": "our DFT code", "energy_above_hull_meV_per_atom": 76, "magnetic_order": "ferromagnetic"}, "notes_on_the_results": {"notes": ["The density has maxima away from the nuclei, whose 0.13 electrons per formula unit belong to no atom.", "Some are so faint that a small change of the density could remove them. Ca has +0.79 e with them and about +0.65 without, so its charge is not settled.", "The remaining notes are on the crystal's structure and ground state.", "DFT often gives a metal weak moments that the real one lacks, so this one's may not be real."]}, "run_times": {"this_property": ["Our DFT code, r²SCAN single point with Bader charges (4 atoms, 1,440 k-points, spin-polarised): 1.8 min on 4 vCPUs (Intel Xeon)."]}}